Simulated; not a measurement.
{"formula": "ZnSiN2", "space_group": "Pna2_1", "property": "spontaneous polarisation and its reversal", "method": {"name": "r²SCAN, by the Berry phase along a path from a relaxed non-polar structure, at 0 K", "program": "The DFT code, with our own scripts for that structure, the path, the branch and the barrier", "known_error": "No measurement tests this route's polarisation, but those of 22 ferroelectric phases were typically 28% from the measured ones in our tests."}, "notes": ["The polarisation by this route is the change from the reference, a non-polar structure halfway to the reversed crystal, on the one branch that the Berry phase follows over 7 points of a path from there to the crystal, which are interpolated and not relaxed. It is the charge that this route carries, and one that moves other atoms, or turns whole molecules, can give another size or the opposite sign.", "The reference was relaxed with its symmetry held, and is given with its own axes, origin and order of sites.", "The shifts of the crystal's sites run from the reference to the crystal, and are measured from the mean of the N atoms.", "The reference is the top of the path. Another route could be easier.", "The ideal field comes from the path's steepest slope of the energy against the polarisation, with the whole crystal turning over at once. Real crystals switch at far lower fields, by moving the walls between domains, if they don't break down first.", "Of two possible references that were found, DFT was given only the one that a learned potential, PET-OMat, chose after relaxing each itself. No value here is the potential's.", "The remaining notes are on the crystal's structure and ground state.", "The gap in r²SCAN is typically 20 to 30% too narrow, by our tests."], "caution": "Some of these results are doubtful; see the notes after them.", "values": {"spontaneous_polarisation_μC_per_cm2": null, "switching_barrier_upper_bound_meV_per_atom": 386, "polar_well_depth_upper_bound_meV_per_atom": null, "ideal_switching_field_upper_bound_MV_per_cm": 70.0, "polarisation_by_this_route_μC_per_cm2": 144, "its_components_along_the_axes_μC_per_cm2": {"c": 144}, "quanta_between_branches_μC_per_cm2": {"c": 48.9}, "shifts_along_the_polarisation_Å": {"Zn": 0.62, "Si": 0.63, "N1": -0.15, "N2": 0.15}, "reference_band_gap_eV": 2.66, "reference_energy_above_the_crystal_meV_per_atom": 386, "reference_structure": {"space_group": "Pnma", "cell": {"a": 5.416, "b": 4.586, "c": 6.545}, "sites": [["Zn", "4c", 0.0774, 0.25, 0.115], ["Si", "4c", 0.0716, 0.25, 0.6279], ["N", "4c", 0.3905, 0.25, 0.6539], ["N", "4c", 0.4404, 0.25, 0.106]]}}, "structure": {"cell": {"a": 5.235, "b": 6.254, "c": 5.022}, "sites": [["Zn", "4a", 0.0837, 0.1245, 0], ["Si", "4a", 0.0727, 0.6251, 0.0009], ["N", "4a", 0.0555, 0.5988, 0.3468], ["N", "4a", 0.1077, 0.1519, 0.4055]], "relaxed_in": "r²SCAN", "starting_structure": "a calculated one from the Materials Project"}, "ground_state": {"method": "r²SCAN", "program": "dft", "energy_above_hull_meV_per_atom": 0, "magnetic_order": "none"}, "notes_on_the_results": {"notes": ["The polarisation is given as this route's and not as the crystal's, since the route breaks covalent bonds of N and Si, and so doesn't show that a field could reverse the crystal.", "The path has a gap at every point that was calculated.", "The reference lies so high that it says little of how firmly the crystal is polar, and no depth is given for the polar well."]}, "run_times": {"this_property": ["The learned potential PET-OMat, screening of polarisation-switching paths (16 atoms, 2 paths): 18 s on 4 vCPUs (Intel Xeon).", "r²SCAN relaxation, 2 runs (16 atoms, 72 k-points): 9 s (2 steps) and 48 s (14 steps) on 4 vCPUs (AMD EPYC).", "r²SCAN single point (16 atoms, 240 k-points): 9 s on 4 vCPUs (AMD EPYC).", "r²SCAN single point with band energies (16 atoms, 72 k-points, bands at 90 k-points): 9 s on 16 vCPUs (AMD EPYC).", "r²SCAN single point with band energies (16 atoms, 72 k-points, bands at 4 k-points): 5 s on 4 vCPUs (AMD EPYC).", "r²SCAN single point with Berry-phase polarisation, 7 runs (16 atoms, 120 k-points): 17 to 24 s each on 4 vCPUs (AMD EPYC), summing to 2.6 min.", "Together these used 19 vCPU-minutes."]}}